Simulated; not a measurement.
{"formula": "MnMoO4", "space_group": "P2/c", "property": "the electronic and static permittivities, Born charges and optical vibrations at Γ", "method": {"name": "the dielectric response, starting from the crystal as relaxed in r²SCAN+D4", "program": "our DFT code", "run_in": "r²SCAN+D4, with HSE06's ε∞", "as_run": ["Our DFT code calculated the vibrations at Γ and the Born charges in r²SCAN+D4, from the forces and the Berry phases with atoms moved, for the relaxed crystal, in its magnetic order. Perturbation theory here doesn't take that functional with spin, so the electronic permittivity is HSE06's, on the same structure. In our tests HSE06's electronic permittivity was 5% below the measured one in MnO, and 7 to 25% below PBEsol+U's in four oxides."], "by_quantity": ["birefringence: HSE06, on the structure from r²SCAN+D4, of the electrons alone, at long wavelengths; in size", "electronic permittivity: HSE06, on the structure from r²SCAN+D4", "refractive index: HSE06, on the structure from r²SCAN+D4, of the electrons alone, at long wavelengths"], "in_general": "Perturbation theory gives the electronic permittivity and, except in most magnets, the Born charges. Where it can't take the ground state's functional, another stands in. Harmonic vibrations give the ions' part. Against measurements, r²SCAN's electronic permittivity was typically 5% off (HSE06's 2%), at worst 31% high or 66% low, and the top frequency 3%. Across 120 crystals, r²SCAN's static permittivity was typically 4% off below 20, and 21% above. Our DFT code gives the electrons' response and force constants. A repeat uses VASP. Our own scripts take slopes where runs give only forces or Berry phases, impose symmetry and sum rules, find the modes, and apply Gonze and Lee's formulas.", "caveats": ["This is the dense wolframite form. The usual form is in C2/m, and is calculated apart."]}, "notes": ["Our DFT code calculated the vibrations at Γ and the Born charges in r²SCAN+D4, from the forces and the Berry phases with atoms moved, for the relaxed crystal, in its magnetic order. Perturbation theory here doesn't take that functional with spin, so the electronic permittivity is HSE06's, on the same structure. In our tests HSE06's electronic permittivity was 5% below the measured one in MnO, and 7 to 25% below PBEsol+U's in four oxides."], "structure": {"cell": {"a": 4.723, "b": 5.701, "c": 4.933, "beta": 90.55}, "sites": [["Mn", "2e", 0, 0.1823, 0.25], ["Mo", "2f", 0.5, 0.6861, 0.25], ["O", "4g", 0.2439, 0.1216, 0.5983], ["O", "4g", 0.2828, 0.3946, 0.0572]], "relaxed_in": "r²SCAN+D4", "starting_structure": "a calculated one from the Materials Project"}, "values": {"electronic_permittivity": "6.3 (in HSE06, on the structure from r²SCAN+D4)", "static_permittivity": 17.5, "refractive_index": "2.51 (in HSE06, on the structure from r²SCAN+D4)", "birefringence": "0.285 (in HSE06, on the structure from r²SCAN+D4)", "lowest_optical_vibration_at_Γ_in_cm⁻¹": "112 (in r²SCAN+D4)", "highest_vibration_at_Γ_without_the_longitudinal_shift_in_cm⁻¹": "785 (in r²SCAN+D4)", "highest_vibration_at_Γ_with_the_longitudinal_shift_in_cm⁻¹": 848}, "notes_on_the_results": {"notes": ["Electronic permittivity ε∞, with the ions held: 5.51 along b, and from 6.47 to 6.92 in the plane of a and c, with a mean of 6.30. Well below the gap and above the vibrations, the mean gives a refractive index of 2.510, and the birefringence is 0.285.", "Born charges in e, as means over directions: Mn +2.61 (principal values +2.30, +2.40 and +3.14), Mo +6.43 (principal values +5.63, +5.68 and +7.98), O1 −2.01 (principal values −3.78, −1.30 and −0.96), O2 −2.51 (principal values −4.21, −2.36 and −0.96).", "Static permittivity, with the ions free and the cell held: 12.8 along b, and from 16.5 to 23.2 in the plane of a and c, with a mean of 17.5. Of the 11.2 that the ions add to the mean, 1.83 comes from the vibration at 248 cm⁻¹ (kinetic energy 63% O and 31% Mo), 1.72 from that at 542 cm⁻¹ (82% O and 18% Mo) and 1.64 from that at 275 cm⁻¹ (76% O and 14% Mo). The lowest vibration that adds 0.1 or more is at 160 cm⁻¹ (60% O and 35% Mn), and adds 1.04. The polar vibrations' mean frequency, weighted by what each adds and taken over inverse squares, is 266 cm⁻¹.", "Optical vibrations at Γ, without the longitudinal shift, run from 112 to 785 cm⁻¹, and number 33. The lowest one's kinetic energy is 67% Mo, 20% Mn and 13% O, and the highest one's 90% O. With the field that a long polar wave brings, the highest frequency in any direction is 848 cm⁻¹, and that vibration's kinetic energy is 79% O and 21% Mo.", "For comparison, the crystal was relaxed again and calculated wholly in PBEsol, with a U of 3.9 eV on Mn and 4.38 eV on Mo, without dispersion forces. Its volume there is 3.4% larger. That gives a mean electronic permittivity of 6.31 and a static one of 18.2, with the lowest vibration at 97 cm⁻¹."]}, "run_times": {"this_calculation": ["Our DFT code, r²SCAN+D4 finite-difference Γ-point phonons with their ground state (24 atoms, 90 k-points, spin-polarised): 17 min on 16 vCPUs (AMD EPYC).", "Our DFT code, r²SCAN+D4 single point with Berry-phase polarisation, 19 runs (24 atoms, 224 k-points, spin-polarised): 2.5 to 6.5 min each on 16 vCPUs, summing to 72 min.", "Our DFT code, HSE06 single point (24 atoms, 36 k-points, spin-polarised): 93 s on 16 vCPUs (Intel Xeon).", "Our DFT code, HSE06 DFPT permittivity and Born charges with their ground state (24 atoms, 36 k-points, spin-polarised): 51 min on 32 vCPUs (Intel Xeon).", "Our DFT code, PBEsol+U single point (24 atoms, 36 k-points, spin-polarised): 23 s on 4 vCPUs (Intel Xeon).", "Our DFT code, PBEsol+U single point (24 atoms, 144 k-points, spin-polarised): 15 s on 16 vCPUs (AMD EPYC).", "Our DFT code, PBEsol+U relaxation (24 atoms, 36 k-points, spin-polarised, 7 steps): 11 s on 16 vCPUs (AMD EPYC).", "Our DFT code, PBEsol+U single point with band energies, 3 runs (24 atoms, 144 k-points, spin-polarised): from 13 s (bands at 20 k-points) to 28 s (bands at 35 k-points) on 16 vCPUs (AMD EPYC), summing to 60 s.", "Our DFT code, PBEsol+U DFPT Γ-point phonons, permittivity and Born charges with their ground state (24 atoms, 75 k-points, 144-point k-mesh for the field's response in a reduced basis, spin-polarised): 43 min on 16 vCPUs (Intel Xeon).", "Together these used 63 vCPU-hours."]}}